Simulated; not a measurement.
{"formula": "Ba2ZnSbO6", "space_group": "R-3m", "property": "relaxed structure and formation energy", "method": {"name": "r²SCAN", "program": "dft", "known_error": "On oxides and halides in our tests, it missed measured formation enthalpies by 0.07 eV per atom and volumes by 1% on average. Its competing phases and elements may have used any of our builds. Put on one zero, their energies agreed within 0.13 meV per atom in nine of ten, but about one magnetic run in fifty ended in another state."}, "notes": ["A learned potential took the relaxation's first steps, and DFT finished it. No distortion of lower symmetry was looked for, except any that an order of spins or orbitals brings, so the crystal may be unstable against one.", "The values with spin–orbit coupling rest on a further run, with no atom moved and the spins started along c. All the others leave it out.", "The hull is built from a list of measured and predicted phases of these elements, in the same method. Most of those were relaxed by a learned potential and then loosely by DFT, which in a few left the potential's cell as it was.", "A label such as Ba1 counts that element's sites, in the structure's order.", "The formation energy is relative to bcc Ba, hcp Zn, rhombohedral Sb and O₂ molecules.", "Our list of phases has no other structure of this formula, so none was compared.", "Its gap is called direct or indirect in the zone of the magnetic cell, which is twice as large as the crystal's primitive cell and folds its bands.", "By the formula's charges, its anions' p bands have holes, which r²SCAN tends to spread too far. A real crystal would probably trap those, on single anions or between two, and so have a wider gap.", "r²SCAN can choose the wrong magnetic order, or give one to a crystal that really has none."], "caution": "Some of these results are doubtful; see the notes after them.", "values": {"formation_energy_eV_per_atom": -2.138, "energy_above_hull_meV_per_atom": 80, "cohesive_energy_eV_per_atom": 4.65, "band_gap_eV": 0.29, "gap_is_direct": false, "least_direct_gap_eV": 0.34, "density_g_per_cm3": 6.42, "volume_Å3_per_atom": 14.42, "magnetic_order": "antiferromagnetic", "kind_of_order_is_decided_in_this_method": true, "net_moment_μB_per_formula_unit": 0.0, "formation_energy_with_spin_orbit_eV_per_atom": -2.134, "band_gap_with_spin_orbit_eV": 0.29, "dimensions_of_bonding": 3, "is_polar": false, "nearest_neighbours_Å": {"Sb–O": 1.94, "Zn–O": 2.0, "Ba–O": 2.91}, "neighbours": {"Ba1": "12 O (6 at 2.92, 3 at 3.00 and 3 at 3.11 Å) [BaO₁₂ anticuboctahedron]", "Ba2": "12 O (6 at 2.91, 3 at 2.98 and 3 at 2.99 Å) [BaO₁₂ cuboctahedron]", "Zn1": "6 O at 2.10 Å [ZnO₆ octahedron]", "Zn2": "6 O at 2.00 Å [ZnO₆ octahedron, angles 82 to 98°]", "Sb": "6 O (3 at 1.94 and 3 at 2.05 Å) [SbO₆ octahedron, angles 80 to 96°]", "O1 and O2": "1 Zn at 2.00 to 2.10 Å, 1 Sb at 1.94 to 2.05 Å (Zn–O–Sb 83 to 175°) and 4 Ba at 2.91 to 3.11 Å"}, "shortest_distances_of_other_pairs_Å": {"Zn–Sb": 2.67, "Ba–Sb": 3.47, "Ba–Zn": 3.57}, "lowest_mixture_of_other_formulas": [{"formula": "Ba3ZnSb2O9", "space_group": "P6_3/mmc", "share_of_atoms": 0.75, "formation_energy_eV_per_atom": -2.322, "structure_is_from": "the Materials Project"}, {"formula": "BaO2", "space_group": "I4/mmm", "share_of_atoms": 0.15, "formation_energy_eV_per_atom": -2.087, "structure_is_from": "the Materials Project"}, {"formula": "ZnO", "space_group": "P6_3mc", "share_of_atoms": 0.1, "formation_energy_eV_per_atom": -1.636, "structure_is_from": "the Materials Project"}], "energy_above_that_mixture_meV_per_atom": 80}, "structure": {"cell": {"a": 5.829, "c": 29.411}, "sites": [["Ba", "6c", 0, 0, 0.1258], ["Ba", "6c", 0, 0, 0.291], ["Zn", "3a", 0, 0, 0], ["Zn", "3b", 0, 0, 0.5], ["Sb", "6c", 0, 0, 0.4091], ["O", "18h", 0.1509, 0.8491, 0.4558], ["O", "18h", 0.1645, 0.8355, 0.6249]], "relaxed_in": "r²SCAN", "before_relaxation": {"source": "a calculated one from the Alexandria database", "space_group": "R-3m", "cell": {"a": 5.902, "c": 29.988}, "sites": [["Ba", "6c", 0, 0, 0.1253], ["Ba", "6c", 0, 0, 0.2909], ["Zn", "3a", 0, 0, 0], ["Zn", "3b", 0, 0, 0.5], ["Sb", "6c", 0, 0, 0.4096], ["O", "18h", 0.1522, 0.8478, 0.4546], ["O", "18h", 0.1642, 0.8358, 0.6252]]}}, "notes_on_the_results": {"notes": ["Through its 12 O, Ba1 shares faces with 7 Ba, 4 Zn and 3 Sb, and corners with 9 Ba and 3 Sb. Through its 12 O, Ba2 shares faces with 7 Ba, 3 Zn and 4 Sb, and corners with 9 Ba and 3 Zn. Through its 6 O, Zn1 shares faces with 8 Ba, and corners with 6 Sb. Through its 6 O, Zn2 shares faces with 6 Ba and 2 Sb, and corners with 6 Ba. Through its 6 O, Sb shares faces with 7 Ba and 1 Zn, and corners with 3 Ba and 3 Zn.", "Spin–orbit coupling changes the gap by at most a third, and on average narrows the direct gaps by under a third of the least one, so the bands are taken not to be inverted by it. Its band edges weren't searched for again with spin–orbit coupling, so its gap with that may be too wide."]}, "run_times": {"relaxation_and_ground_state": ["The learned potential PET-MAD, first guess at the structure, which DFT may not use (20 atoms): 13 s on 4 vCPUs (Intel Xeon).", "r²SCAN single point, 4 runs (20 atoms): from 9 s (64 k-points, light settings) to 19 s (98 k-points, spin-polarised, light settings) on 4 vCPUs (AMD EPYC), summing to 60 s.", "r²SCAN single point, 7 runs (spin-polarised): from 9 s (20 atoms, 128 k-points, light settings) to 27 s (40 atoms, 100 k-points) on 16 vCPUs (AMD EPYC), summing to 1.8 min.", "r²SCAN relaxation (20 atoms, 196 k-points, spin-polarised, 6 steps): 23 s on 16 vCPUs (AMD EPYC).", "r²SCAN single point with band energies, 3 runs (40 atoms, spin-polarised): from 21 s (24 k-points, bands at 10 k-points) to 99 s (100 k-points, bands at 101 k-points) on 16 vCPUs (AMD EPYC), summing to 3.3 min.", "r²SCAN+SOC single point with band energies (40 atoms, 24 k-points, bands at 10 k-points): 65 s on 16 vCPUs (AMD EPYC).", "Together these used 1.8 vCPU-hours."]}}